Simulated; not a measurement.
{"formula": "Sc3RhAg2", "space_group": "Cmmm", "property": "orbital make-up of the electronic states", "method": {"name": "r²SCAN, with Löwdin's projections of the states", "program": "our DFT code", "known_error": "In our tests on 61 crystals, our DFT code and VASP agreed within 0.05 eV on a centre and 1 point on a share nine times in ten, but another choice of orbitals often changes a share by 10 to 60% of itself, and typically moves a centre by 0.1 eV, or by 0.3 for an early metal's d and 0.7 for a metal's p."}, "notes": ["Our DFT code projects the states on free atoms' orbitals, made orthogonal by Löwdin's method, and our own script averages over energy, so counts and shares are approximate.", "A shell's centre is the mean energy of the middle 80% of its filled states, over all its element's atoms, and its marks are the means around their 10% and 90% points. Its count includes its share of the bonds, so a formally empty shell has one too.", "Energies are from the Fermi level, and states are counted down to −12 eV, or −17 for Sc 3d. A shell may have gaps between its marks, so its centre is a mean and needn't be a level. Weight in a distant band can pull a mark far out, and the centre too.", "Densities of states are of both spins, and are converged to about 5%, except beside narrow peaks and in dips. Those at the Fermi level are averaged over about 0.1 eV, so beside a steep edge they take in its tail.", "The rest of the states lies in shells that aren't named, such as most elements' outer s, or in no orbital, as between the atoms. Most metals' empty p shells aren't projected on, so their neighbours' counts and shares take in part of that weight.", "The d shell of Sc is wide enough to take in part of the neighbours' states, so its weight in the filled states and at the Fermi level can be too high."], "values": {"filled_shells": {"Sc 3d": {"electrons_per_atom": 1.8, "centre_eV": -2.03, "lower_mark_eV": -5.1, "upper_mark_eV": -0.3}, "Rh 4d": {"electrons_per_atom": 8.4, "centre_eV": -2.78, "lower_mark_eV": -3.6, "upper_mark_eV": -1.8}, "Ag 4d": {"electrons_per_atom": 9.7, "centre_eV": -5.45, "lower_mark_eV": -5.9, "upper_mark_eV": -4.7}}, "states_at_the_fermi_level_per_eV_per_atom": 0.66, "mean_states_per_eV_per_atom_in_ranges_from_the_fermi_level": {"−1.5 to 0 eV": 0.52, "−0.3 to 0 eV": 0.63, "0 to 0.3 eV": 0.71, "0 to 1.5 eV": 1.05}, "shares_at_the_fermi_level_percent": {"Sc 3d": 57, "Rh 4d": 8, "Ag 4d": 4, "the rest": 31}, "states_at_the_fermi_level_per_eV_per_atom_of_its_element": {"Sc 3d": 0.75, "Rh 4d": 0.31, "Ag 4d": 0.075}}, "structure": {"cell": {"a": 4.704, "b": 14.084, "c": 6.798}, "sites": [["Sc", "4k", 0, 0, 0.2385], ["Sc", "8n", 0, 0.3285, 0.2332], ["Rh", "4i", 0, 0.1663, 0], ["Ag", "2b", 0.5, 0, 0], ["Ag", "2c", 0.5, 0, 0.5], ["Ag", "4j", 0, 0.1655, 0.5]], "relaxed_in": "r²SCAN", "starting_structure": "a calculated one from the Alexandria database"}, "ground_state": {"method": "r²SCAN", "program": "our DFT code", "energy_above_hull_meV_per_atom": 16, "magnetic_order": "none"}, "notes_on_the_results": {"notes": ["Within 1.5 eV of the Fermi level the density of states, per eV and atom and averaged over about 0.1 eV, is highest (1.54) at +1.45 eV. Within 1.5 eV of the Fermi level it is lowest (0.34) at −1.25 eV."]}, "run_times": {"this_property": ["Our DFT code, r²SCAN single point with density of states (12 atoms, 384 k-points, 2,250-point k-mesh for the density of states): 53 s on 16 vCPUs (AMD EPYC)."]}}